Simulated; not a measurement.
{"formula": "LiCl", "space_group": "Fm-3m", "property": "the band gap in LAK, TASK, mTASK or HLE17, semilocal stand-ins for a hybrid", "method": {"name": "a meta-GGA made for gaps, starting from the crystal as relaxed in r²SCAN", "program": "VASP 6.6.1", "settings": {"functional": "mTASK"}, "run_in": "mTASK", "in_general": "Each meta-GGA is self-consistent on the ground state's structure and magnetic order, without spin–orbit coupling. In our tests against measured gaps, mean errors for s–p semiconductors and wide-gap insulators were: TASK +0.1 and −0.5 eV, mTASK +0.4 and +0.5, LAK −0.2 and −2.4, HLE17 −0.3 and −1.7, and r²SCAN −0.6 and −2.5. All were low for oxides with empty d shells, and TASK averaged −0.7 in oxides and fluorides. VASP gives the levels, and our own scripts find the band edges. Any check in GPAW calls Libxc through a wrapper of our own for LAK and HLE17, and makes some of its PAW files afresh."}, "structure": {"cell": {"a": 5.113}, "sites": [["Li", "4a", 0, 0, 0], ["Cl", "4b", 0.5, 0.5, 0.5]], "relaxed_in": "r²SCAN", "starting_structure": "a measured one from the Crystallography Open Database"}, "values": {"band_gap_in_mTASK_in_eV": 10.61, "excess_of_the_least_direct_gap_over_the_band_gap_in_mTASK_in_eV": 0.34}, "notes_on_the_results": {"notes": ["Band gap in mTASK, by VASP, on the structure that r²SCAN gave: 10.61 eV, indirect, from Γ to L. The least direct gap is 10.95 eV, at L.", "Band gap in r²SCAN itself, by our DFT code in the ground state: 7.29 eV, direct, at Γ."]}, "run_times": {"this_calculation": ["VASP, mTASK ground state and band-edge search (2 atoms, 7×7×7 k-mesh): 77 s on 16 vCPUs (AMD EPYC)."]}}